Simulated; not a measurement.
{"formula": "LaCr2Si2C", "space_group": "P4/mmm", "property": "relaxed structure and formation energy", "method": {"name": "r²SCAN", "program": "dft", "known_error": "On magnetic metals in our tests, it missed measured formation enthalpies by 0.08 eV per atom and volumes by 2% on average."}, "notes": ["A learned potential took the relaxation's first steps, and DFT finished it. No distortion of lower symmetry was looked for, except any that an order of spins or orbitals brings, so the crystal may be unstable against one.", "The hull is built from a list of measured and predicted phases of these elements, in the same method. Most of those were relaxed by a learned potential and then loosely by DFT, which in a few left the potential's cell as it was.", "In our tests the cohesive energies of 22 transition metals missed by 0.4 eV per atom on average, and a compound carries its elements' errors in proportion.", "The states at the Fermi level are averaged over about 0.1 eV.", "Our list of phases has no other structure of this formula, so none was compared.", "r²SCAN puts the magnetic metals Cr, Fe and Co too low in energy beside many of their compounds, so one that has been made can seem unstable, most of all where that element is among its competing phases. In our tests, the formation energies of CoSb, Co₂P, Zr₂Co, HfCo₂, FeGe, FeSi and Cr₃Si lay about 0.1 to 0.2 eV per atom above measured ones, but those of Pt's alloys with Cr or Fe (CrPt₃, FePt, FePt₃ and Fe₃Pt) lay about as far below.", "r²SCAN can give a metal moments that are too large, or that the real one lacks, and can choose the wrong order."], "structure": {"cell": {"a": 4.017, "c": 5.572}, "sites": [["La", "1a", 0, 0, 0], ["Cr", "2e", 0, 0.5, 0.5], ["Si", "2h", 0.5, 0.5, 0.2287], ["C", "1b", 0, 0, 0.5]], "relaxed_in": "r²SCAN", "before_relaxation": {"source": "a calculated one from the Materials Project", "space_group": "P4/mmm", "cell": {"a": 4.021, "c": 5.559}, "sites": [["La", "1a", 0, 0, 0], ["Cr", "2e", 0, 0.5, 0.5], ["Si", "2h", 0.5, 0.5, 0.2247], ["C", "1b", 0, 0, 0.5]]}}, "values": {"formation_energy_eV_per_atom": -0.416, "energy_above_hull_meV_per_atom": 26, "cohesive_energy_eV_per_atom": 5.06, "band_gap_eV": 0.0, "states_at_fermi_level_per_eV_per_atom": 0.45, "unenhanced_sommerfeld_coefficient_mJ_per_K2_per_mol_of_atoms": 1.06, "density_g_per_cm3": 5.74, "volume_Å3_per_atom": 14.99, "magnetic_order": "antiferromagnetic", "kind_of_order_is_decided_in_this_method": true, "net_moment_μB_per_formula_unit": 0.0, "dimensions_of_bonding": 3, "is_polar": false, "nearest_neighbours_Å": {"Cr–C": 2.01, "Cr–Si": 2.51, "La–C": 2.79}, "neighbours": {"La": "2 C at 2.79 Å (180° apart), 8 Si at 3.11 Å, 8 Cr at 3.43 Å and 4 La at 4.02 Å", "Cr": "2 C at 2.01 Å (180° apart), 4 Si at 2.51 Å, 4 Cr at 2.84 Å and 4 La at 3.43 Å", "Si": "4 Cr at 2.51 Å, 1 Si at 2.55 Å and 4 La at 3.11 Å [1 more Si at 3.02 Å]", "C": "4 Cr at 2.01 Å and 2 La at 2.79 Å [CCr₄La₂ octahedron]"}, "lowest_mixture_of_other_formulas": [{"formula": "LaCr2Si2", "space_group": "I4/mmm", "share_of_atoms": 0.833, "formation_energy_eV_per_atom": -0.53, "structure_is_by_analogy": true}, {"formula": "C", "share_of_atoms": 0.167}], "energy_above_that_mixture_meV_per_atom": 26}, "notes_on_the_results": {"notes": ["The formation energy is relative to double hcp La, antiferromagnetic bcc Cr, diamond Si and graphite.", "The relaxed crystal is itself among the listed phases, one from the Materials Project, and the Materials Project or the COD lists a sample in its space group."]}, "run_times": {"relaxation_and_ground_state": ["r²SCAN single point, 14 runs: from 3 s (6 atoms, 490 k-points, light settings) to 29 s (6 atoms, 972 k-points, spin-polarised) on 4 vCPUs, summing to 3.9 min.", "r²SCAN single point, 7 runs (spin-polarised): from 5 s (12 atoms, 245 k-points, light settings) to 27 s (24 atoms, 128 k-points, light settings) on 16 vCPUs, summing to 98 s.", "r²SCAN relaxation, 3 runs (spin-polarised): from 17 s (6 atoms, 490 k-points, 7 steps) to 43 s (12 atoms, 200 k-points, 6 steps) on 16 vCPUs (AMD EPYC), summing to 83 s.", "r²SCAN single point with band energies (12 atoms, 486 k-points, bands at 126 k-points, spin-polarised): 16 s on 16 vCPUs (AMD EPYC).", "Together these used 68 vCPU-minutes."]}}